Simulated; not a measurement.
{"formula": "Cs5(AsO4)F2", "space_group": "Amm2", "property": "refractive index and optical absorption", "method": {"name": "r²SCAN+rVV10 by independent particles, moved to HSE06's gap, without excitons, local fields, phonons or spin–orbit coupling", "program": "dft", "known_error": "In our tests on 54 crystals with direct gaps over 1.2 eV, it missed the refractive index measured below the gap by 3% on average, while Abbe numbers were about a quarter too high, and absorption near the edge was often only half the measured."}, "notes": ["The remaining notes are on the crystal's structure and ground state.", "The gap in r²SCAN+rVV10 is typically 20 to 30% too narrow, by our tests."], "values": {"refractive_index_at_long_wavelengths": 1.63, "electronic_permittivity": 2.65, "refractive_index_at_589_nm": 1.64, "refractive_index_at_589_nm_by_polarisation": {"along a": 1.65, "along b": 1.65, "along c": 1.64}, "birefringence_at_long_wavelengths": 0.009, "birefringence_at_589_nm": 0.011, "abbe_number": 54, "onset_of_direct_absorption_at_1_per_μm_eV": 5.84, "onset_above_band_gap_eV": 0.84, "onset_of_direct_absorption_at_10_per_μm_eV": 6.78, "direct_absorption_at_589_nm_per_μm": 0, "efficiency_of_an_ideal_solar_cell_0.5_μm_thick_by_direct_absorption_percent": 0.0}, "structure": {"cell": {"a": 8.326, "b": 10.36, "c": 6.841}, "sites": [["Cs", "2a", 0, 0, 0], ["Cs", "8f", 0.2679, 0.1806, 0.4929], ["As", "2b", 0.5, 0, 0.9912], ["O", "4c", 0.3333, 0, 0.1355], ["O", "4e", 0.5, 0.1325, 0.8436], ["F", "4d", 0, 0.2353, 0.7474]], "relaxed_in": "r²SCAN+rVV10", "starting_structure": "a calculated one from the Alexandria database"}, "ground_state": {"method": "r²SCAN+rVV10", "program": "dft", "energy_above_hull_meV_per_atom": 49, "magnetic_order": "none"}, "notes_on_the_results": {"notes": ["Every transition is moved up by 1.15 eV, which makes the least direct gap 5.00 eV, as in HSE06. That is also its band gap.", "The transition across r²SCAN+rVV10's least direct gap, at Γ, is forbidden or nearly so: its Kane energy 2|p|²/m is under 0.01 eV. The first transition at that point whose mean Kane energy is 1 eV or more lies 0.85 eV higher.", "Direct absorption that is under 1 per μm, but can still matter in a thick piece, begins at the least direct gap of 5.00 eV.", "Some polarisation reaches 1 per μm at 5.76 eV, and at 5.95 eV all of them do, a spread of 0.19 eV. By axis, it is first reached at 5.76 eV along a, 5.84 eV along b and 5.95 eV along c.", "Up to 12 eV, the mean ε₂, smoothed by 0.1 eV, has peaks of 2.7 at 8.1 eV and 2.1 at 10.7 eV.", "The onsets share the error of HSE06's gap. In our tests on crystals other than halides to which it gave 4 to 6 eV, HSE06 missed 14 measured band gaps by 0.4 eV on average, nearly always too narrow, and 28 edges of absorption by as much, either way."]}, "run_times": {"this_property": ["HSE06 single point with band energies (12 atoms, 3×3×3 k-mesh, bands at 5 k-points): 13 s on 16 vCPUs (AMD EPYC).", "r²SCAN+rVV10 single point with independent-particle optics (12 atoms, 60 k-points, 30-point k-mesh for the optics, 104 bands, k·p interpolation between the k-points): 87 s on 4 vCPUs (Intel Xeon).", "r²SCAN+rVV10 single point with independent-particle optics (12 atoms, 60 k-points, 1 k-point for the optics, 28 empty bands): 44 s on 4 vCPUs (Intel Xeon).", "Together these used 12 vCPU-minutes."]}}